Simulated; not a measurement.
{"formula": "LiH", "space_group": "Fm-3m", "property": "point defect", "of": {"defect": "interstitial H"}, "method": {"name": "r²SCAN supercell at one k-point, searched from several starting structures in PBEsol, corrected for its size, and set against HSE06's band edges", "program": "VASP 6.6.1, with our DFT code for the band edges and the permittivity, and pydefect 0.10.1 for the correction"}, "notes": ["Charges from +1 to −1 were calculated, in a supercell of 96 atoms whose images lie 9.8 Å apart. There, at one mean-value k-point, away from Γ, VASP relaxed nine defect structures with PBEsol, and then, with r²SCAN, the best at each charge that the defect held. A relaxation stops, often at its first step in the second functional, once it is predicted to gain under 4 meV more in the first or 8 meV in the second, and that gain is counted. One that runs out of steps may have up to 50 meV left. The size correction (after Kumagai and Oba) uses a static permittivity of 13.4.", "Aligned by the mean electrostatic potential, HSE06's valence-band top lies 0.40 eV below r²SCAN's, and its conduction-band bottom 0.07 eV below r²SCAN's, whose gap is 3.64 eV with the supercell's settings. Unless it is said below, a deep level stays put while those edges move, so its depth changes by that edge's shift.", "The remaining notes are on the crystal's structure and ground state.", "The gap in r²SCAN is typically 20 to 30% too narrow, by our tests."], "caution": "Some of these results are doubtful; see the notes after them.", "values": {"host_band_gap_eV": 3.97, "stable_charges": null, "transition_levels": [{"charges": "+1/0", "above_valence_band_eV": null, "below_conduction_band_eV": null}, {"charges": "0/-1", "above_valence_band_eV": null, "below_conduction_band_eV": null}], "formation_energy_with_fermi_level_at_valence_band_top_eV": {"+1": -0.2, "0": null, "-1": 5.37}, "formation_energy_with_fermi_level_in_mid_gap_eV": null, "growth_for_these_energies": {"favours_the_defect": "most", "chemical_potentials_from_elements_at_0_K_eV": {"H": -0.71}, "in_equilibrium_with": ["H₂ gas at 1000 K and 1 bar"]}, "opposite_growth": {"chemical_potentials_from_elements_at_0_K_eV": {"H": -0.94}, "in_equilibrium_with": ["elemental Li"], "adds_to_formation_energy_eV": 0.23}, "unpaired_electrons": {"+1": 0, "0": 1, "-1": 0}}, "structure": {"cell": {"a": 4.005}, "sites": [["Li", "4a", 0, 0, 0], ["H", "4b", 0.5, 0.5, 0.5]], "relaxed_in": "r²SCAN", "starting_structure": "a measured one, of the deuterated compound, from the Crystallography Open Database"}, "ground_state": {"method": "r²SCAN", "program": "our DFT code", "energy_above_hull_meV_per_atom": 0, "magnetic_order": "none"}, "notes_on_the_results": {"notes": ["The charges' crossing (+1/−1) lies 2.78 eV above the valence-band top.", "At a charge of −1, it has 4 Li at 1.66 Å. At a charge of +1, it has 1 H at 0.78 Å. At a charge of 0 the defect has the localised electron. 26% of its orbital is on one H, with 26% on another H nearby. The first H's bond to H, of 0.78 Å, lengthens by 0.31 Å.", "These further numbers aren't settled. The distortion that traps the electron costs 1.75 eV, so that its light would peak at 0.69 eV.", "At a charge of 0 the electron is loosely trapped. In our tests such ones came out up to 1.1 eV deeper than in HSE06, so that charge's energy and levels aren't settled. That charge may be the lowest in mid-gap, so the energy there isn't settled.", "These numbers aren't settled, and are only for information. The charges that came out stable are +1, 0 and −1. With the Fermi level at the valence-band top, the formation energy came out at 2.23 eV at a charge of 0. A localised carrier's energy is from an orbital of the distorted cell without it, and moves with its band edge from r²SCAN to HSE06. Counted from the valence-band top, the runs put the level (+1/0) at 2.44 eV and the level (0/−1) at 3.13 eV. In mid-gap the formation energy came out at 1.78 eV.", "H₂ is taken as no richer than at 1000 K and 1 bar, and all else is at 0 K. With the Fermi level less than 0.20 eV above the valence-band top its energy is below zero, so it would form until it had pushed the Fermi level back.", "Only the nearest neighbours are listed, so longer bonds may be left out. HSE06 often makes so wide a gap too narrow, by a few tenths of an eV or, in the widest, by over 2 eV, so levels may lie further from one edge or both than is given, and one just inside the true gap may be missed. The edges' error also passes into the formation energies of charged states, and of those with a shallow or localised carrier.", "The remaining notes are on the crystal's structure and ground state.", "Its volume ends 5% smaller than in the measured structure from which it began, which is beyond the usual error."], "on_the_method": {"known_error": "This sort of defect wasn't checked systematically, but donors' levels deeper than 0.1 eV were 0.4 eV from measured ones on average, and anion vacancies' 0.6 eV; formation energies were 0.5 eV off for Schottky and Frenkel pairs, nearly all in halides, and a like calculation of neutral oxygen vacancies was 0.8 eV off."}}, "run_times": {"this_property": ["Our DFT code, r²SCAN single point (2 atoms, 8×8×8 k-mesh): 3 s on 4 vCPUs (Intel Xeon).", "Our DFT code, HSE06 single point with band energies (2 atoms, 7×7×7 k-mesh, bands at 1 k-point): 3 s on 16 vCPUs (Intel Xeon).", "Our DFT code, r²SCAN single point with band energies (2 atoms, 10×10×10 k-mesh, bands at 4 k-points): 3 s on 4 vCPUs (Intel Xeon).", "Our DFT code, r²SCAN DFPT Γ-point phonons, permittivity and Born charges with their ground state (2 atoms, 8×8×8 k-mesh, 12×12×12 k-mesh for the density and further k-points of its own for the field's response): 8 s on 4 vCPUs (Intel Xeon).", "pydefect, finite-size charge corrections, 12 runs: 2 s each on 4 vCPUs (Intel Xeon), summing to 24 s.", "Its runs, timed or not, include those on the perfect crystal, and any on an element, but not those behind its hull of competing phases."]}}